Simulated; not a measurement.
{"material": "amorphous Hf₅₁Al₃₄Ti₁₅ oxide", "nominal_atomic_percent": {"Al": 12.01, "Hf": 18.02, "O": 64.66, "Ti": 5.3}, "how_its_cells_were_made": "The learned potential PET-MAD-S 1.6 cooled 6 melts of about 100 atoms (starting temperature 4200 to 4400 K) at 93 to 96 K/ps, with its pressure corrected to DFT's, to 45% of their starting temperature, and then to 300 K in a few ps. VASP, in r²SCAN+rVV10 without spin, then relaxed each glass's atoms and volume at 0 K. Springs kept the hot anions from pairing. So fast a quench leaves more disorder than a real glass has, and the composition may really crystallise or unmix.", "cell": "Number 3 of 6. One cell's values scatter about the glass's.", "atoms_in_the_cell": {"Al": 12, "Hf": 18, "O": 66, "Ti": 6}, "structure": {"method": "A learned potential's quench, last relaxed in r²SCAN+rVV10 by our DFT code.", "cubic_cell_side_angstrom": 10.492, "positions_angstrom": {"Al": [[4.4, 3.69, 8.9], [1.76, 4.01, 6.87], [7.48, 1.29, 6.72], [9.93, 10.25, 5.64], [2.21, 8.34, 10.19], [5.1, 8.64, 3.37], [7.14, 9.34, 9.08], [8.48, 1.11, 3.72], [6.95, 2.02, 9.9], [5.32, 6.88, 9.75], [9.72, 8.7, 8.43], [7.12, 0.01, 1.57]], "Hf": [[5.41, 2.61, 2.37], [1.32, 0.49, 8.07], [8.42, 8.32, 3.45], [9.23, 4.11, 4.75], [10.02, 0.21, 0.48], [2.9, 0.31, 2.03], [1.38, 3.06, 10.19], [0.06, 6.06, 1.83], [1.42, 8.49, 3.19], [8.33, 6.59, 6.59], [9.63, 3.14, 7.9], [3.26, 9.61, 5.93], [1.64, 1.57, 4.89], [4.27, 6.01, 6.95], [3.11, 5.73, 0.79], [6.77, 5.47, 1.53], [4.34, 0.33, 9.53], [0.83, 6.69, 5.64]], "O": [[6.6, 10.19, 7.5], [4.78, 4.74, 5.47], [3.21, 10.06, 8.0], [5.09, 5.36, 8.69], [10.24, 1.16, 4.41], [4.4, 2.29, 3.97], [3.21, 9.72, 0.22], [1.06, 10.04, 1.67], [1.34, 4.63, 1.09], [2.41, 10.4, 3.98], [2.57, 1.55, 9.49], [3.33, 7.05, 9.62], [1.28, 10.32, 6.14], [7.14, 6.29, 10.15], [5.03, 6.33, 0.96], [6.68, 1.18, 2.82], [0.04, 1.47, 9.35], [1.34, 6.45, 3.5], [1.0, 4.05, 8.56], [0.82, 9.21, 9.37], [3.37, 1.25, 6.07], [4.32, 8.07, 6.83], [0.11, 2.14, 1.25], [7.43, 6.58, 3.03], [2.19, 3.59, 5.01], [3.54, 3.66, 7.36], [3.52, 4.58, 2.45], [8.67, 5.06, 7.97], [5.04, 7.05, 4.06], [0.95, 2.23, 6.91], [6.24, 6.7, 6.57], [6.71, 3.4, 0.72], [2.21, 8.09, 5.13], [8.29, 1.47, 0.63], [9.46, 6.34, 4.81], [10.22, 8.89, 4.5], [10.13, 6.58, 10.2], [8.79, 5.05, 1.36], [8.75, 9.5, 9.94], [3.57, 8.93, 2.59], [5.6, 8.55, 9.36], [9.41, 3.69, 9.99], [9.94, 7.89, 2.23], [5.16, 9.56, 4.97], [7.62, 8.21, 5.33], [1.79, 7.34, 1.17], [8.12, 0.3, 5.28], [2.28, 5.79, 6.71], [8.53, 2.83, 3.19], [3.28, 4.02, 10.19], [5.3, 2.22, 9.15], [4.34, 1.4, 1.14], [0.08, 4.34, 3.18], [9.76, 10.21, 7.43], [6.57, 9.02, 2.45], [10.26, 7.47, 7.16], [7.56, 4.97, 5.4], [6.06, 4.4, 3.1], [7.92, 1.98, 8.4], [8.74, 2.66, 6.14], [6.03, 2.18, 6.25], [8.77, 10.29, 2.4], [8.02, 8.03, 8.1], [0.11, 4.57, 6.18], [2.04, 2.18, 2.81], [6.4, 0.22, 10.35]], "Ti": [[1.99, 3.97, 3.16], [6.07, 5.66, 4.49], [9.06, 3.06, 1.35], [8.81, 5.53, 9.77], [4.48, 2.73, 5.75], [6.11, 8.68, 6.37]]}}, "density": {"method": "The volume that VASP's r²SCAN+rVV10 gave after the learned potential's quench.", "known_error": "It was 4% from the measured density (root mean square) in 45 oxide glasses and dense films.", "g_per_cm3": 7.02}, "thermal_conductivity": {"method": "Calculated by the harmonic theory of Allen and Feldman, in r²SCAN+rVV10 without spin, by our plane-wave PAW DFT code. That relaxed the cell's atoms again at its volume, to 0.003 eV/Å, and found its force constants by perturbation theory, at 500 eV and Γ. They were interpolated to 4×4×4 wavevectors, with the long-ranged forces of the Born charges. A mode's diffusivity sums its couplings to the others by the heat flux, and we gave that sum's delta function a Gaussian's standard deviation of 1.3 meV, which is four spacings of the lower half of the modes. The modes have Bose–Einstein statistics, and the structure is frozen at every temperature. Anharmonicity, the long free paths of sound waves, any electrons' heat and a film's interfaces are left out.", "known_error": "It usually reads low, and it failed its check on films. For about 55 bulk oxide glasses at room temperature, it gave a median 0.8 of the measured value, and 0.65 to 1.1 for eight in ten. About a quarter of those were measured as diffusivities, which we multiplied by our own heat capacities. For 19 oxide and nitride films the median was 0.8 too, but that range was 0.5 to 1.6, and it predicted the changes between one laboratory's films no better than assuming none. In–Zn and In–Ga–Zn oxides read 0.45 to 0.75, and no oxide of Hf or Zr could be checked. Other temperatures are nearly unchecked, and the cold values can be much lower still, as Si₃N₄'s was at 100 K.", "cautions": ["Some of these results are doubtful; see the notes after them."], "at_300_k_w_per_m_k": 0.954, "along_x_y_and_z_at_300_k_w_per_m_k": [0.997, 0.911, 0.952], "by_temperature_w_per_m_k": {"100 K": 0.4, "150 K": 0.595, "200 K": 0.751, "250 K": 0.868, "300 K": 0.954, "400 K": 1.06, "500 K": 1.13, "600 K": 1.16}, "notes_on_the_results": {"cautions": ["In this cell, some interpolated modes away from Γ are imaginary, and are left out."]}}, "dielectric_response": {"method": "Perturbation theory in r²SCAN+rVV10 by our DFT code, on a shifted 2×2×2 mesh, with the ions' part from the harmonic modes at Γ. One soft mode can dominate that part in a cell.", "known_error": "These weren't themselves checked against measurements. In 356 oxide cells both constants were a median 2% above those of a method in VASP, whose static constant erred by about 25% against measured oxides. That one was 1.6 to 1.8 times too high for five of nine films with much La or Zr, and only 0.4 to 0.6 of the four highest measured constants, those of Nb₂O₅, SrTa₂O₆, LaLuO₃ and a bismuth borate.", "electronic_dielectric_constant": 4.15, "static_dielectric_constant": 17.8, "mean_born_charges_e": {"Al": 3.13, "Hf": 4.89, "O": -2.3, "Ti": 4.42}}, "run_times": ["r²SCAN+rVV10 relaxation, perturbation theory with a field and Allen–Feldman sums in our DFT code (102 atoms): 605 s on 16 vCPUs (AMD EPYC)."]}